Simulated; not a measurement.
{"formula": "MoF5", "space_group": "C2/m", "property": "relaxed structure and ground state", "method": {"name": "SCAN", "program": "VASP 6.6.1", "in_general": "The crystal is relaxed with density functional theory in VASP, a plane-wave PAW code, using SCAN, a meta-GGA functional, with spin. DFT starts from a learned potential's guess (PET-MAD or PET-OMat) where that lies near the starting structure, and from the starting structure too where the guess goes far. A few collinear magnetic orders are tried wherever a moment survives, and the relaxation keeps the starting symmetry unless such an order lowers it. All this is at 0 K, for perfectly ordered crystals, without zero-point energy, spin–orbit coupling, a Hubbard U or long-range dispersion forces. VASP gives the energies, forces and stresses, and our own optimiser moves the atoms and the cell, with the stress corrected for the finite cutoff."}, "structure": {"cell": {"a": 9.489, "b": 14.135, "c": 5.107, "beta": 97.22}, "sites": [["Mo", "4g", 0, 0.2057, 0], ["Mo", "4i", 0.26, 0, 0.7554], ["F", "4i", 0.1342, 0, 0.457], ["F", "4i", 0.3341, 0, 0.1005], ["F", "8j", 0.1052, 0.1856, 0.3166], ["F", "8j", 0.117, 0.2951, 0.8806], ["F", "8j", 0.1279, 0.1025, 0.874], ["F", "8j", 0.1255, 0.4067, 0.3502]], "relaxed_in": "SCAN", "starting_structure": "a calculated one from the Materials Project", "before_relaxation": {"space_group": "C2/m", "cell": {"a": 9.505, "b": 14.109, "c": 5.052, "beta": 96.62}, "sites": [["Mo", "4g", 0, 0.2069, 0], ["Mo", "4i", 0.2596, 0, 0.7422], ["F", "4i", 0.1328, 0, 0.4434], ["F", "4i", 0.3372, 0, 0.0886], ["F", "8j", 0.1055, 0.1878, 0.3192], ["F", "8j", 0.1186, 0.2966, 0.8807], ["F", "8j", 0.1272, 0.1024, 0.8696], ["F", "8j", 0.1272, 0.4053, 0.3667]]}}, "values": {"volume_Å3_per_atom": 14.16, "density_g_per_cm3": 3.73, "formation_energy_eV_per_atom": -2.694, "band_gap_eV": 0.91, "least_direct_gap_eV": 0.91, "magnetic_order": "ferrimagnetic", "net_spin_moment_μB_per_formula_unit": 0.0, "largest_atomic_spin_moment_μB": 0.47}, "notes_on_the_results": {"notes": ["Relaxed MoF₅: space group C2/m, 24 atoms in the primitive cell, 14.16 Å³ per atom, 3.73 g/cm³", "Neighbours: Mo1 has 6 F (2 at 1.81, 2 at 1.84 and 2 at 2.05 Å) [MoF₆ octahedron, uneven bonds, angles 84 to 97°]. Mo2 has 6 F (2 at 1.81, 2 at 1.83 and 2 at 2.06 Å) [MoF₆ octahedron, uneven bonds, angles 83 to 97°]. F1, F2, F3, F4 and F6 have 1 Mo at 1.81 to 1.84 Å. F5 has 2 Mo at 2.05 and 2.06 Å (179° apart).", "The strongest bonds, judged by their lengths, form separate Mo₄F₂₀ groups, and the shortest contact between those is F–F at 2.64 Å.", "Formation energy: −2.694 eV per atom, from bcc Mo (space group Im-3m) and F₂ molecules.", "Magnetism: ferrimagnetic, with no net moment. Its opposed Mo moments are equal, as in an antiferromagnet, and it counts as ferrimagnetic only because no symmetry relates their sites. Spins are opposed in all of the Mo1–Mo2 pairs at 4.11 Å and in all at 4.83 Å. The pairs that F bridges at over 140° are Mo–F–Mo at 4.11 Å (179°), all opposed. The moments within atomic spheres, whose radii are about 0.4 of each atom's shortest bond and so grow with it, are Mo1 0.47, Mo2 −0.47, F4 0.06, F6 −0.06 μB.", "No state is clearly lower than this one, of those found from 15 collinear starts. On the structure to which parallel spins first relaxed, rougher runs with fewer k-points give the states these energies in meV per Mo, by the share of pairs that are opposed: all of Mo1–Mo2 at 4.12 Å, none at 4.83 Å and none of Mo1–Mo1 at 5.13 Å, −26; this order (all of Mo1–Mo2 at 4.12 Å, all at 4.83 Å and none of Mo1–Mo1 at 5.13 Å), −26; all of Mo1–Mo2 at 4.12 Å, half at 4.83 Å and all of Mo1–Mo1 at 5.13 Å, −21; parallel, 0. With each relaxed and with the full k-points, this state lies 29 meV per Mo below parallel spins. The list leaves out further states, from −18.3 up.", "Band gap (SCAN): 0.91 eV, direct, at the zone-boundary point k = (0.5, 0.5, −0.5). Both edges belong to the spin of the negative moments. The valence bands are as high at Γ, to within 0.01 eV. Here k is in the reciprocal axes of the conventional cell."]}, "run_times": {"this_calculation": ["VASP, SCAN single point, 2 runs (24 atoms, light settings): 8.2 min (36 k-points) and 11 min (16 k-points, spin-polarised) on 4 vCPUs (AMD EPYC).", "VASP, SCAN single point, 18 runs (spin-polarised): from 4.8 min (24 atoms, 32 k-points, light settings) to 25 min (48 atoms, 24 k-points, light settings) on 16 vCPUs, summing to 3.5 h.", "The learned potential PET-OMat, finite-difference Hessian to precondition DFT's relaxation, 6 runs: from 9 s (24 atoms) to 16 s (48 atoms) on 4 vCPUs, summing to 76 s.", "VASP, SCAN relaxation, 2 runs (24 atoms, 36 k-points, spin-polarised): 25 min (10 steps) and 50 min (9 steps) on 16 vCPUs (AMD EPYC).", "VASP, SCAN relaxation, 4 runs (spin-polarised): from 22 min (24 atoms, 72 k-points, 4 steps) to 58 min (48 atoms, 20 k-points, 7 steps) on 32 vCPUs (AMD EPYC), summing to 2.6 h.", "VASP, SCAN single point with band energies (24 atoms, 72 k-points, bands at 194 k-points, spin-polarised): 48 min on 16 vCPUs (Intel Xeon).", "Together these used 175 vCPU-hours."]}}